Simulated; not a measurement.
{"material": "amorphous Fe₃₉Co₃₄B₂₇", "nominal_atomic_percent": {"B": 27.0, "Co": 34.0, "Fe": 39.0}, "how_its_cells_were_made": "The learned potential PET-OMat-S 1.0 cooled 4 melts of about 100 atoms (starting temperature 2500 to 2800 K) at 70 to 78 K/ps, with its pressure corrected to DFT's, to 45% of their starting temperature, and then to 300 K in a few ps. VASP, in r²SCAN at one k-point, with collinear spin from a ferromagnetic start, then relaxed each glass's atoms and volume at 0 K. So fast a quench leaves more disorder than a real glass has, and the composition may really crystallise or unmix.", "cell": "Number 4 of 4. One cell's values scatter about the glass's.", "atoms_in_the_cell": {"B": 27, "Co": 35, "Fe": 40}, "structure": {"method": "A learned potential's quench, relaxed in r²SCAN by VASP.", "cubic_cell_side_angstrom": 9.977, "positions_angstrom": {"B": [[3.19, 7.52, 1.19], [1.28, 4.52, 2.88], [4.95, 0.44, 2.48], [8.13, 3.62, 9.08], [4.97, 9.94, 0.83], [0.62, 6.0, 8.1], [0.17, 4.6, 1.32], [2.28, 1.3, 1.98], [3.31, 2.15, 6.86], [7.1, 3.23, 0.53], [3.32, 7.92, 3.0], [8.24, 5.22, 5.26], [2.26, 3.35, 9.52], [3.61, 1.41, 3.2], [5.76, 6.95, 6.39], [3.83, 6.27, 0.19], [0.81, 4.43, 7.04], [7.96, 9.75, 4.82], [7.57, 7.17, 6.76], [5.84, 3.05, 5.54], [5.38, 2.87, 0.22], [7.55, 3.14, 2.41], [7.44, 1.92, 9.29], [8.19, 9.91, 1.81], [5.5, 9.27, 8.06], [6.02, 6.16, 2.91], [7.92, 6.99, 0.11]], "Co": [[0.36, 2.56, 5.77], [6.6, 5.13, 6.52], [8.54, 1.25, 6.08], [4.63, 3.78, 6.91], [1.62, 2.52, 7.71], [1.23, 8.22, 7.03], [3.84, 4.29, 0.43], [7.64, 5.04, 3.33], [4.19, 6.04, 2.26], [3.9, 2.56, 8.73], [9.2, 2.12, 8.25], [0.1, 6.4, 0.07], [6.41, 1.11, 5.18], [7.47, 7.27, 2.15], [2.14, 9.8, 3.42], [8.89, 8.69, 6.12], [1.58, 3.12, 1.4], [4.64, 6.0, 8.27], [9.05, 8.75, 3.38], [8.79, 4.03, 6.92], [2.56, 4.78, 8.15], [2.85, 9.54, 0.97], [3.99, 5.9, 6.03], [5.05, 8.31, 2.01], [8.18, 4.92, 0.9], [6.47, 7.52, 8.32], [4.04, 2.23, 5.0], [4.85, 0.85, 6.88], [1.79, 6.14, 6.29], [9.38, 6.38, 6.49], [4.08, 1.8, 1.24], [0.4, 7.4, 4.63], [0.29, 0.25, 4.8], [1.0, 8.95, 9.6], [6.84, 2.58, 7.3]], "Fe": [[8.93, 0.32, 9.78], [2.51, 3.88, 5.66], [0.33, 0.56, 1.97], [9.06, 2.48, 0.85], [0.27, 4.12, 9.21], [1.58, 2.24, 3.81], [2.95, 0.06, 8.34], [0.27, 4.77, 4.81], [9.71, 6.17, 2.69], [6.64, 9.46, 3.27], [2.34, 7.15, 8.85], [6.33, 8.9, 6.04], [1.37, 7.91, 2.16], [7.45, 7.1, 4.61], [7.46, 0.12, 7.87], [1.37, 1.4, 9.79], [2.46, 5.9, 3.88], [2.38, 0.49, 5.96], [5.73, 2.31, 3.35], [7.72, 3.26, 4.83], [5.53, 0.98, 9.2], [6.71, 1.34, 1.35], [8.37, 1.36, 3.39], [5.94, 6.33, 0.52], [6.88, 8.94, 0.27], [9.25, 8.3, 1.08], [2.01, 5.66, 1.21], [5.82, 4.23, 1.84], [0.33, 0.29, 7.52], [6.13, 4.31, 8.96], [4.02, 8.27, 6.92], [8.19, 5.69, 8.5], [4.95, 7.39, 4.38], [4.41, 9.81, 4.45], [9.53, 3.4, 2.99], [3.39, 3.72, 2.9], [5.16, 4.7, 4.36], [8.98, 8.08, 8.46], [2.56, 8.09, 4.97], [4.45, 8.28, 9.57]]}}, "density": {"method": "The volume that VASP's r²SCAN gave after the learned potential's quench.", "known_error": "Against 31 measured amorphous metals it was 3% high on average, and its root-mean-square error in a change was 9%.", "g_per_cm3": 7.67}}